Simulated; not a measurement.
{"formula": "ZnSiP2", "space_group": "I-42d", "property": "relaxed structure and ground state", "method": {"name": "vdW-DF2", "program": "VASP 6.6.1", "in_general": "The crystal is relaxed with density functional theory in VASP, a plane-wave PAW code, using vdW-DF2, a nonlocal van der Waals functional, with spin. DFT starts from a learned potential's guess (PET-MAD or PET-OMat) where that lies near the starting structure, and from the starting structure too where the guess goes far. A few collinear magnetic orders are tried wherever a moment survives, and the relaxation keeps the starting symmetry unless such an order lowers it. All this is at 0 K, for perfectly ordered crystals, without zero-point energy, spin–orbit coupling or a Hubbard U. VASP gives the energies, forces and stresses, and our own optimiser moves the atoms and the cell, with the stress corrected for the finite cutoff."}, "values": {"volume_Å3_per_atom": 20.53, "density_g_per_cm3": 3.14, "formation_energy_eV_per_atom": -0.346, "band_gap_eV": 1.71, "least_direct_gap_eV": 1.71, "magnetic_order": "none"}, "structure": {"cell": {"a": 5.534, "c": 10.727}, "sites": [["Zn", "4a", 0, 0, 0], ["Si", "4b", 0, 0, 0.5], ["P", "8d", 0.2705, 0.25, 0.125]], "relaxed_in": "vdW-DF2", "starting_structure": "a calculated one from the Open Quantum Materials Database", "before_relaxation": {"space_group": "I-42d", "cell": {"a": 5.412, "c": 10.493}, "sites": [["Zn", "4a", 0, 0, 0], ["Si", "4b", 0, 0, 0.5], ["P", "8d", 0.2675, 0.25, 0.125]]}}, "notes_on_the_results": {"notes": ["Relaxed ZnSiP₂: space group I-42d, 8 atoms in the primitive cell, 20.53 Å³ per atom, 3.14 g/cm³", "Neighbours: Zn has 4 P at 2.44 Å [ZnP₄ tetrahedron]. Si has 4 P at 2.31 Å [SiP₄ tetrahedron]. P has 2 Si at 2.31 Å and 2 Zn at 2.44 Å. The shortest Zn–Zn distance is 3.85 Å, Zn–Si 3.85 Å and Si–Si 3.85 Å.", "Formation energy: −0.346 eV per atom, from hcp Zn (space group P6_3/mmc), Si (space group Fd-3m) and black P (space group Cmce; measured enthalpies start from red P or else from white P, which lies higher).", "Magnetism: no moments survive from a start with parallel spins.", "Band gap (vdW-DF2): 1.71 eV, direct, at Γ."]}, "run_times": {"this_calculation": ["VASP, vdW-DF2 single point, 2 runs (8 atoms): 29 s (32 k-points, spin-polarised, light settings) and 35 s (147 k-points) on 16 vCPUs.", "The learned potential PET-OMat, finite-difference Hessian to precondition DFT's relaxation (8 atoms): 11 s on 4 vCPUs (AMD EPYC).", "VASP, vdW-DF2 relaxation (8 atoms, 32 k-points, 3 steps): 45 s on 16 vCPUs (Intel Xeon).", "VASP, vdW-DF2 single point with band energies (8 atoms, 75 k-points, bands at 86 k-points): 56 s on 16 vCPUs (Intel Xeon).", "Together these used 45 vCPU-minutes."]}}